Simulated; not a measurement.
{"formula": "Ba4Ag3Ge20", "space_group": "Pm-3n", "property": "relaxed structure and ground state", "method": {"name": "HSEsol", "program": "dft", "in_general": "The crystal is relaxed with density functional theory in a plane-wave PAW code, using HSEsol, a hybrid of PBEsol with a quarter of exact exchange at short range, with spin. DFT starts from a learned potential's guess (PET-MAD or PET-OMat) where that lies near the starting structure, and from the starting structure too where the guess goes far. A few collinear magnetic orders are tried wherever a moment survives, and the relaxation keeps the starting symmetry unless such an order lowers it. All this is at 0 K, for perfectly ordered crystals, without zero-point energy, spin–orbit coupling, a Hubbard U or long-range dispersion forces. Here r²SCAN relaxes each crystal first and searches its magnetic orders. HSEsol then relaxes it again on a coarser k-mesh, and its energy is corrected to the usual mesh by the change that r²SCAN shows between the two. In HSE06, where we tested it, that leaves an error of about 2 meV per atom in an insulator, and up to 20 in a metal. Where both functionals give a crystal no moments and a gap of over 0.15 eV, and r²SCAN shows that the coarser mesh displaces its structure, that is corrected in the same way.", "caveats": ["HSEsol keeps HSE06's screening length, which HSE06's authors chose partly by its agreement with 13 solids' measured band gaps."]}, "notes": ["HSEsol began from r²SCAN's result, and ran on a coarser k-mesh. Its energy is corrected to the usual mesh by the change that r²SCAN shows between the two, which in a metal leaves it uncertain by 5 to 20 meV per atom."], "structure": {"cell": {"a": 10.769}, "sites": [["Ba", "2a", 0, 0, 0], ["Ba", "6c", 0.25, 0, 0.5], ["Ag", "6d", 0.25, 0.5, 0], ["Ge", "16i", 0.1831, 0.1831, 0.1831], ["Ge", "24k", 0, 0.1156, 0.3068]], "relaxed_in": "HSEsol", "starting_structure": "a calculated one from the Materials Project", "before_relaxation": {"space_group": "Pm-3n", "cell": {"a": 11.02}, "sites": [["Ba", "2a", 0, 0, 0], ["Ba", "6c", 0.25, 0, 0.5], ["Ag", "6d", 0.25, 0.5, 0], ["Ge", "16i", 0.1829, 0.1829, 0.1829], ["Ge", "24k", 0, 0.1152, 0.3073]]}}, "values": {"volume_Å3_per_atom": 23.13, "density_g_per_cm3": 6.18, "formation_energy_eV_per_atom": -0.29, "band_gap_eV": 0.0, "magnetic_order": "none"}, "notes_on_the_results": {"notes": ["Relaxed Ba₄Ag₃Ge₂₀: space group Pm-3n, 54 atoms in the primitive cell, 23.13 Å³ per atom, 6.18 g/cm³", "Neighbours: Ba1 has 20 Ge (8 at 3.41 and 12 at 3.53 Å). Ba2 has 20 Ge (8 at 3.62, 8 at 4.01 and 4 at 4.18 Å) and 4 Ag at 3.81 Å. Ag has 4 Ge at 2.53 Å and 4 Ba at 3.81 Å. Ge1 has 4 Ge (3 at 2.49 and 1 at 2.50 Å), 4 Ba (1 at 3.41 and 3 at 4.01 Å) and 3 Ag at 4.01 Å [9 more Ge at 3.94 to 4.05 Å]. Ge2 has 3 Ge at 2.49 Å, 1 Ag at 2.53 Å and 4 Ba (1 at 3.53, 2 at 3.62 and 1 at 4.18 Å) [11 more Ge at 4.00 to 4.16 Å].", "Formation energy: −0.290 eV per atom, from bcc Ba (space group Im-3m), fcc Ag (space group Fm-3m) and Ge (space group Fd-3m).", "Magnetism: no moments.", "r²SCAN had relaxed the crystal to 23.85 Å³ per atom.", "Band gap (HSEsol): none, so it is a metal."]}, "run_times": {"this_calculation": ["The learned potential PET-MAD, first guess at the structure, which DFT may not use (54 atoms): 9 s on 4 vCPUs (AMD EPYC).", "r²SCAN single point, 3 runs (54 atoms): from 22 s (5×5×5 k-mesh) to 27 s (3×3×3 k-mesh, spin-polarised) on 16 vCPUs, summing to 74 s.", "r²SCAN single point (54 atoms, 4 k-points): 13 s on 4 vCPUs (AMD EPYC).", "r²SCAN relaxation (54 atoms, 32 k-points, 4 steps): 29 s on 16 vCPUs (AMD EPYC).", "HSEsol relaxation (54 atoms, 4 k-points, 3 steps): 6.9 min on 32 vCPUs (AMD EPYC).", "Together these used 4.1 vCPU-hours."]}}